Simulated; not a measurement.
{"formula": "NiFe(PO4)2", "space_group": "P2_1/m", "property": "altermagnetism and spin splitting", "method": {"name": "r²SCAN+U (U = 2.4 eV on Ni and 2.5 eV on Fe)", "program": "dft", "known_error": "Its classing of a given order agreed with a second analysis for all 137 antiferromagnets in our tests, so it is as sure as the calculated order and structure."}, "notes": ["The remaining notes are on the crystal's structure and ground state.", "In our tests on oxides, the gap in r²SCAN with a U missed measured ones by 0.5 eV on average, and was about as often too wide as too narrow.", "r²SCAN+U can choose the wrong magnetic order, or give one to a crystal that really has none."], "values": {"is_altermagnet": false, "largest_spin_moment_within_a_sphere_μB": 3.98}, "structure": {"cell": {"a": 4.739, "b": 5.736, "c": 9.685, "beta": 90.72}, "sites": [["Ni", "2e", 0.0701, 0.25, 0.221], ["Fe", "2e", 0.439, 0.25, 0.7272], ["P", "2e", 0.6129, 0.25, 0.4026], ["P", "2e", 0.8927, 0.25, 0.9129], ["O", "2e", 0.2061, 0.25, 0.8895], ["O", "2e", 0.2911, 0.25, 0.3815], ["O", "2e", 0.66, 0.25, 0.5577], ["O", "2e", 0.8269, 0.25, 0.0665], ["O", "4f", 0.2399, 0.5406, 0.6688], ["O", "4f", 0.2619, 0.5432, 0.1624]], "relaxed_in": "r²SCAN+U (U = 2.4 eV on Ni and 2.5 eV on Fe)", "starting_structure": "a calculated one from the Alexandria database"}, "ground_state": {"method": "r²SCAN+U", "program": "dft", "energy_above_hull_meV_per_atom": 81, "magnetic_order": "antiferromagnetic"}, "notes_on_the_results": {"notes": ["In the calculated order, spins are parallel out to 3.72 Å, and opposed in all of the Fe–Ni pairs at 3.79 Å and in all of the Fe–Fe pairs at 4.74 Å. The real crystal's pattern can be another.", "It isn't an altermagnet, since a translation takes one spin's atoms to the other's, which makes the two spins' bands the same at every k-point. None of the orders that were searched is one."]}}